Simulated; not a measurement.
{"material": "amorphous C₄₇Si₄₆H₇ at 2.418 g/cm³", "nominal_atomic_percent": {"C": 47.0, "H": 7.0, "Si": 46.0}, "how_its_cells_were_made": "Learned potentials (NEPs) cooled 6 melts of about 105 atoms (starting temperature 3400 to 3900 K) at 7.7 to 140 K/ps, at the stated density. Of several coolings of each, the amorphous one of lowest energy was annealed by the learned potential PET-MAD. The amorphous ones were 6 from the NEP fitted to PBEsol. VASP, in r²SCAN+rVV10 without spin, then relaxed each glass's atoms at 0 K. Springs hindered gas molecules from forming while it was hot. The density is an input. So fast a quench leaves far more dangling bonds than a real film has, and the composition may really crystallise or unmix.", "cell": "Number 4 of 6. One cell's values scatter about the glass's.", "atoms_in_the_cell": {"C": 50, "H": 8, "Si": 49}, "structure": {"method": "A learned potential's quench, last relaxed in r²SCAN+rVV10 by our DFT code.", "cubic_cell_side_angstrom": 11.088, "positions_angstrom": {"C": [[3.86, 7.21, 0.22], [2.34, 4.89, 5.14], [1.89, 7.86, 5.91], [6.28, 0.94, 10.34], [2.16, 2.16, 3.9], [2.95, 0.25, 9.69], [8.81, 9.81, 9.78], [3.33, 7.03, 3.27], [4.94, 1.26, 7.92], [4.64, 9.13, 8.93], [4.93, 6.8, 5.95], [1.21, 1.94, 0.93], [1.53, 8.45, 9.07], [6.06, 5.63, 1.86], [9.35, 5.85, 8.82], [9.31, 1.04, 0.13], [1.75, 7.09, 3.02], [10.98, 9.09, 0.36], [8.5, 9.79, 1.96], [1.3, 5.48, 7.99], [3.08, 4.49, 2.02], [4.29, 4.45, 7.44], [10.13, 3.54, 6.85], [1.37, 9.34, 0.8], [4.98, 0.68, 4.59], [5.76, 9.08, 3.04], [9.29, 3.71, 0.68], [7.6, 3.63, 8.73], [7.43, 5.09, 6.37], [6.77, 2.24, 2.32], [10.96, 3.4, 9.64], [1.81, 2.5, 7.19], [8.38, 4.42, 3.6], [6.72, 8.25, 0.22], [6.62, 7.23, 8.68], [10.45, 6.07, 5.47], [10.82, 8.78, 3.64], [7.79, 2.15, 5.46], [0.96, 6.16, 0.15], [5.81, 9.64, 6.23], [2.97, 10.64, 6.95], [9.91, 1.83, 2.94], [3.81, 1.13, 1.47], [9.15, 6.67, 1.66], [10.7, 3.19, 5.43], [2.87, 3.81, 10.19], [9.53, 7.17, 9.64], [2.72, 9.96, 3.71], [0.22, 4.43, 2.78], [5.26, 3.84, 4.37]], "H": [[8.03, 1.13, 5.79], [5.51, 7.27, 5.13], [9.85, 0.75, 3.13], [0.64, 0.55, 5.51], [10.42, 9.66, 4.15], [10.75, 1.1, 8.15], [8.3, 1.09, 8.48], [8.05, 7.09, 4.44]], "Si": [[8.18, 3.41, 6.89], [8.52, 5.75, 4.95], [9.19, 2.82, 4.34], [9.49, 8.4, 2.39], [4.91, 11.08, 9.37], [5.83, 10.07, 4.52], [10.54, 5.35, 7.33], [1.61, 7.26, 7.69], [2.87, 9.74, 8.68], [0.44, 4.69, 4.65], [2.87, 3.0, 0.8], [8.13, 0.49, 9.84], [7.53, 5.63, 8.18], [4.07, 8.69, 3.13], [7.88, 8.18, 9.78], [4.23, 6.03, 1.69], [3.31, 3.83, 3.85], [6.72, 9.68, 1.58], [2.13, 7.74, 10.92], [3.39, 0.75, 3.39], [5.49, 4.95, 6.07], [1.28, 4.75, 9.83], [0.09, 2.53, 8.04], [6.04, 2.46, 9.1], [10.37, 7.03, 0.23], [9.48, 10.28, 0.51], [5.22, 7.84, 10.23], [8.6, 2.15, 1.55], [4.82, 0.12, 6.47], [1.37, 8.94, 2.66], [2.32, 0.34, 0.41], [5.78, 0.93, 1.16], [2.99, 1.25, 8.0], [2.46, 9.63, 5.56], [10.52, 8.84, 9.57], [3.24, 6.61, 5.12], [1.13, 1.98, 5.49], [10.67, 2.4, 0.05], [4.3, 3.96, 9.16], [2.53, 4.3, 6.94], [6.18, 2.12, 4.34], [9.18, 4.12, 9.82], [5.55, 8.17, 7.39], [0.51, 7.38, 4.65], [9.54, 4.84, 2.17], [1.45, 5.53, 1.93], [6.56, 4.18, 2.89], [7.23, 6.79, 1.26], [0.62, 2.48, 2.64]]}}, "density": {"method": "It's an input.", "g_per_cm3": 2.42}, "pressure": {"method": "The static pressure at that density, in r²SCAN+rVV10 by our DFT code.", "known_error": "It was within 1.5 GPa of VASP's in 19 films. It depends on the quench, and isn't a prediction of a deposited film's stress.", "caution": "Some of these results are doubtful; see the notes after them.", "gpa": -11.4, "notes_on_the_results": {"caution": ["At this density the quenched network is strongly stretched, so the values below aren't those of a film that is free of stress."]}}, "thermal_conductivity": {"method": "Calculated by the harmonic theory of Allen and Feldman, in r²SCAN+rVV10 without spin, by our plane-wave PAW DFT code. That relaxed the cell's atoms again at its volume, to 0.003 eV/Å, and found its force constants by perturbation theory, at 500 eV and the k-point (¼, ¼, ¼). They were interpolated to 4×4×4 wavevectors, with the long-ranged forces of the Born charges. A mode's diffusivity sums its couplings to the others by the heat flux, and we gave that sum's delta function a Gaussian's standard deviation of 1.7 meV, which is four spacings of the lower half of the modes. The modes have Bose–Einstein statistics, and the structure is frozen at every temperature. Anharmonicity, the long free paths of sound waves, any electrons' heat and a film's interfaces are left out.", "known_error": "It failed its check, and can read far too low. For 17 films of silicon nitride, silicon and carbon at room temperature, it gave a median 0.7 of the measured value, and 0.4 to 1.0 for eight in ten. It told them apart no better than one constant does. Hydrogenated silicon came out at a third of the measured value, and a bulk diamond-like carbon at under a tenth. Three carbon films read 0.8 to 1.5 at room temperature, and 0.4 to 0.9 at 100 K.", "cautions": ["Some of these results are doubtful; see the notes after them."], "at_300_k_w_per_m_k": 1.15, "along_x_y_and_z_at_300_k_w_per_m_k": [1.23, 0.945, 1.28], "by_temperature_w_per_m_k": {"100 K": 0.459, "150 K": 0.728, "200 K": 0.921, "250 K": 1.06, "300 K": 1.15, "400 K": 1.27, "500 K": 1.33, "600 K": 1.37}, "notes_on_the_results": {"cautions": ["In this cell, halving or doubling the Gaussian changes the value at 100 K by 20%."]}}, "dielectric_response": {"method": "Perturbation theory in r²SCAN+rVV10 by our DFT code, on a shifted 2×2×2 mesh, with the ions' part from the harmonic modes at Γ. One soft mode can dominate that part in a cell.", "known_error": "These weren't checked against measurements, and defect levels in a quenched cell's gap can inflate them. In 16 cells the electronic constant was a median 7% above that of a method in VASP, and the static one 11%.", "electronic_dielectric_constant": 7.23, "static_dielectric_constant": 11.5, "mean_born_charges_e": {"C": -2.44, "H": -0.31, "Si": 2.54}}, "run_times": ["r²SCAN+rVV10 relaxation, perturbation theory with a field and Allen–Feldman sums in our DFT code (107 atoms): 655 s on 16 vCPUs (AMD EPYC)."]}